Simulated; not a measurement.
{"formula": "Ti3NiAl2N", "space_group": "Fd-3m", "property": "Bader charges", "method": {"name": "r²SCAN, with Bader's analysis of the density", "program": "our DFT code", "known_error": "In our tests on over 100 crystals, our DFT code's and VASP's mean charges of an element differed by 0.01 e in the median, and by about 0.3 e at most, in perchlorates, where our DFT code's match a calculation with all the electrons."}, "notes": ["A Bader charge is not an oxidation state: in a salt it's usually smaller, and in an alloy it also counts how the atoms share the space.", "Our own script averages the atoms' charges, and gives any maximum of the density on a bond between two like atoms of a non-metal or metalloid to those atoms.", "Electrons between the atoms, as in an electride, count as an atom's unless the density has a maximum there."], "values": {"mean_charges_e": {"Ti": 1.3, "Ni": -3.29, "Al": 0.66, "N": -1.92}, "mean_basin_volumes_Å3": {"Ti": 10.7, "Ni": 24.4, "Al": 11.3, "N": 11.7}}, "structure": {"origin_choice": 2, "cell": {"a": 11.318}, "sites": [["Ti", "48f", 0.4397, 0.125, 0.125], ["Ni", "16c", 0, 0, 0], ["Al", "32e", 0.2074, 0.2074, 0.2074], ["N", "16d", 0.5, 0.5, 0.5]], "relaxed_in": "r²SCAN", "starting_structure": "a measured one from the Crystallography Open Database"}, "ground_state": {"method": "r²SCAN", "program": "our DFT code", "energy_above_hull_meV_per_atom": 0, "magnetic_order": "none"}, "run_times": {"this_property": ["Our DFT code, r²SCAN single point with Bader charges (28 atoms, 6×6×6 k-mesh): 77 s on 4 vCPUs (AMD EPYC)."]}}